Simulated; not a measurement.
{"formula": "Ba3Au4Sn2", "space_group": "C2/m", "property": "relaxed structure and formation energy", "method": {"name": "r²SCAN", "program": "dft", "known_error": "On alloys and other crystals with few anions or none in our tests, it missed measured formation enthalpies by 0.05 eV per atom and volumes by 1.5% on average. Its competing phases and elements may have used any of our builds. Put on one zero, their energies agreed within 0.13 meV per atom in nine of ten, but about one magnetic run in fifty ended in another state."}, "notes": ["A learned potential took the relaxation's first steps, and DFT finished it. No distortion of lower symmetry was looked for, except any that an order of spins or orbitals brings, so the crystal may be unstable against one.", "The values with spin–orbit coupling rest on a further run, with no atom moved and the spins started along c. All the others leave it out.", "The hull is built from a list of measured and predicted phases of these elements, in the same method. Most of those were relaxed by a learned potential and then loosely by DFT, which in a few left the potential's cell as it was.", "In our tests the cohesive energies of 22 transition metals missed by 0.4 eV per atom on average, and a compound carries its elements' errors in proportion.", "The states at the Fermi level are averaged over about 0.1 eV.", "A label such as Ba1 counts that element's sites, in the structure's order.", "The formation energy is relative to bcc Ba, fcc Au and grey Sn.", "Our list of phases has no other structure of this formula, so none was compared.", "r²SCAN puts grey tin, the reference for Sn, about 0.1 eV per atom too far below white tin, the metal (against the real difference in Mehl et al., arXiv:2010.07168). So a metal's formation energy can be about 0.1 eV too high for each Sn atom, as our fit to measured intermetallics also finds, with a wide scatter. That changes its energy above the hull only where elemental Sn is a competing phase."], "caution": "Some of these results are doubtful; see the notes after them.", "values": {"formation_energy_eV_per_atom": -0.751, "energy_above_hull_meV_per_atom": 59, "cohesive_energy_eV_per_atom": 3.68, "band_gap_eV": 0.0, "states_at_fermi_level_per_eV_per_atom": 0.63, "unenhanced_sommerfeld_coefficient_mJ_per_K2_per_mol_of_atoms": 1.49, "density_g_per_cm3": 8.59, "volume_Å3_per_atom": 30.88, "magnetic_order": "ferromagnetic", "kind_of_order_is_decided_in_this_method": false, "net_moment_μB_per_formula_unit": 0.33, "formation_energy_with_spin_orbit_eV_per_atom": -0.751, "band_gap_with_spin_orbit_eV": 0.0, "states_at_fermi_level_with_spin_orbit_per_eV_per_atom": 0.61, "dimensions_of_bonding": 3, "is_polar": false, "nearest_neighbours_Å": {"Au–Sn": 2.72, "Ba–Au": 3.55}, "neighbours": {"Ba1": "8 Au (2 at 3.60, 4 at 3.61 and 2 at 3.67 Å) and 4 Sn at 3.65 Å", "Ba2": "8 Au at 3.55 to 3.67 Å and 4 Sn (1 at 3.57, 1 at 3.62 and 2 at 3.64 Å)", "Au1": "2 Sn at 2.72 Å, 1 Au at 2.75 Å and 6 Ba at 3.60 to 3.67 Å", "Au2": "1 Sn at 2.76 Å, 2 Au at 2.81 Å and 6 Ba at 3.55 to 3.67 Å", "Sn": "3 Au (2 at 2.72 and 1 at 2.76 Å) and 6 Ba at 3.57 to 3.65 Å"}, "lowest_mixture_of_other_formulas": [{"formula": "BaAuSn", "space_group": "Imm2", "share_of_atoms": 0.667, "formation_energy_eV_per_atom": -0.807, "structure_is_from": "OQMD"}, {"formula": "BaAu2", "space_group": "P6/mmm", "share_of_atoms": 0.333, "formation_energy_eV_per_atom": -0.816, "structure_is_from": "the Materials Project"}], "energy_above_that_mixture_meV_per_atom": 59}, "structure": {"cell": {"a": 12.547, "b": 4.769, "c": 9.484, "beta": 101.62}, "sites": [["Ba", "2a", 0, 0, 0], ["Ba", "4i", 0.3323, 0, 0.3265], ["Au", "4i", 0.0545, 0, 0.3878], ["Au", "4i", 0.28, 0, 0.9399], ["Sn", "4i", 0.3914, 0, 0.7165]], "relaxed_in": "r²SCAN", "before_relaxation": {"source": "a calculated one from the Alexandria database", "space_group": "C2/m", "cell": {"a": 12.594, "b": 4.837, "c": 9.546, "beta": 102.47}, "sites": [["Ba", "2a", 0, 0, 0], ["Ba", "4i", 0.3328, 0, 0.3264], ["Au", "4i", 0.0556, 0, 0.3878], ["Au", "4i", 0.2807, 0, 0.9403], ["Sn", "4i", 0.3909, 0, 0.7164]]}}, "notes_on_the_results": {"notes": ["Its moments are too faint for the states to be ranked, so the kind of order isn't decided.", "DFT often gives a metal weak moments that the real one lacks, so this one's may not be real."]}, "run_times": {"relaxation_and_ground_state": ["The learned potential PET-MAD, first guess at the structure, which DFT may not use (9 atoms): 16 s on 4 vCPUs (AMD EPYC).", "r²SCAN single point, 2 runs (9 atoms): 13 s (120 k-points, light settings) and 20 s (30 k-points, spin-polarised) on 4 vCPUs (AMD EPYC).", "r²SCAN single point, 9 runs (spin-polarised): from 9 s (9 atoms, 128 k-points, light settings) to 52 s (18 atoms, 64 k-points, light settings) on 16 vCPUs (AMD EPYC), summing to 3.5 min.", "r²SCAN relaxation (9 atoms, 162 k-points, spin-polarised, 5 steps): 26 s on 16 vCPUs (AMD EPYC).", "r²SCAN single point with band energies (9 atoms, 384 k-points, bands at 229 k-points, spin-polarised): 52 s on 16 vCPUs (AMD EPYC).", "r²SCAN single point with density of states (9 atoms, 81 k-points, 648-point k-mesh for the density of states, spin-polarised): 16 s on 16 vCPUs (AMD EPYC).", "r²SCAN+SOC single point with density of states (9 atoms, 81 k-points, 648-point k-mesh for the density of states): 86 s on 16 vCPUs (AMD EPYC).", "Together these used 1.8 vCPU-hours."]}}